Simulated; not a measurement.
{"formula": "C20H10F2N2O2", "space_group": "P-1", "property": "effective masses", "method": {"name": "r²SCAN+rVV10 without spin–orbit coupling or phonons, as the bare bands' conductivity masses, averaged over each edge's carriers at 300 K", "program": "The DFT code and BoltzTraP2 26.3.1"}, "notes": ["A carrier's mass is the harmonic mean over directions.", "The distance to the next band is the least at one k-point, among the states within 0.1 eV of the edge.", "Values are capped at 50 mₑ. A heavier mass is only rough, and the interpolation's noise can make it far too light.", "Coordinates of k are in the reciprocal axes of the conventional cell.", "The remaining notes are on the crystal's structure and ground state.", "In a crystal of molecules, the gap in r²SCAN+rVV10 was typically 35 to 45% narrower than by G₀W₀ in our tests."], "values": {"electron_mass_mₑ": 4.0, "electron_masses_by_direction_mₑ": {"at 14° from [110]": 2.0, "at 11° from [101]": 4.7, "at 14° from [1−1−1]": "over 50"}, "electron_density_of_states_mass_mₑ": 6.6, "effective_density_of_conduction_states_at_300_K_per_cm3": 4.2e+20, "conduction_bottom_at": "zone-boundary point k = (0, 0.5, 0)", "distance_to_the_next_conduction_band_eV": 0.16, "hole_mass_mₑ": 4.7, "hole_masses_by_direction_mₑ": {"at 12° from [101]": 1.9, "at 11° from [110]": 12, "at 14° from [011]": "over 50"}, "hole_density_of_states_mass_mₑ": 8.9, "effective_density_of_valence_states_at_300_K_per_cm3": 6.7e+20, "valence_top_at": "near k = (0.07, −0.19, 0.38)", "distance_to_the_next_valence_band_eV": 0.73}, "structure": {"cell": {"a": 6.849, "b": 7.443, "c": 8.296, "alpha": 108.5, "beta": 93.32, "gamma": 111.17}, "sites": [["C", "2i", 0.0596, 0.1546, 0.4293], ["C", "2i", 0.1539, 0.9564, 0.5742], ["C", "2i", 0.2147, 0.1098, 0.5039], ["C", "2i", 0.2203, 0.8485, 0.0526], ["C", "2i", 0.2322, 0.9234, 0.9203], ["C", "2i", 0.2595, 0.5975, 0.1671], ["C", "2i", 0.262, 0.6718, 0.029], ["C", "2i", 0.2844, 0.8288, 0.7645], ["C", "2i", 0.3116, 0.5728, 0.873], ["C", "2i", 0.3233, 0.6523, 0.7423], ["H", "2i", 0.106, 0.2756, 0.3756], ["H", "2i", 0.1834, 0.9278, 0.1728], ["H", "2i", 0.3405, 0.4346, 0.8548], ["H", "2i", 0.3829, 0.1936, 0.5095], ["H", "2i", 0.3623, 0.5795, 0.6207], ["O", "2i", 0.316, 0.9148, 0.6409], ["N", "2i", 0.263, 0.5391, 0.2805], ["F", "2i", 0.2003, 0.0967, 0.9431]], "relaxed_in": "r²SCAN+rVV10", "starting_structure": "a measured one from the Crystallography Open Database"}, "ground_state": {"method": "r²SCAN+rVV10", "program": "dft", "energy_above_hull_meV_per_atom": 369, "magnetic_order": "none"}, "notes_on_the_results": {"notes": ["Electrons, whose edge lies at the zone-boundary point k = (0, 0.5, 0): 1.97 mₑ at 14° from [110], 4.70 at 11° from [101] and 51 at 14° from [1−1−1], with a harmonic mean of 4.05. Their density-of-states mass, with all bands and valleys, is 6.57 mₑ. At the edge's own wavevector, the next band lies 0.37 eV higher. Among the states within 0.1 eV of the edge, that vertical distance falls to about 0.16 eV.", "Holes, whose edge lies at a point near k = (0.07, −0.19, 0.38): 1.87 mₑ at 12° from [101], 12.1 at 11° from [110] and 54 at 14° from [011], with a harmonic mean of 4.72. Their density-of-states mass, with all bands and valleys, is 8.93 mₑ. At the edge's own wavevector, the next band lies 1.10 eV lower. Among the states within 0.1 eV of the edge, that vertical distance falls to about 0.73 eV.", "The remaining notes are on the crystal's structure and ground state.", "Its volume ends 7% smaller than in the measured structure from which it began. The calculation leaves out thermal and zero-point expansion."], "on_the_method": {"known_error": "We have no test on crystals of molecules or on bands as narrow as its electrons' and holes', whose masses depend strongly on the functional, and whose real carriers often hop as small polarons."}}, "run_times": {"this_property": ["r²SCAN+rVV10 single point with band energies, 6 runs (36 atoms, 36 k-points): from 7 s (bands at 1 k-point) to 26 s (bands at 320 k-points) on 16 vCPUs (AMD EPYC), summing to 1.7 min.", "BoltzTraP2, band interpolation and Boltzmann transport (36 atoms, 3 bands, 494 irreducible k-points): 5 s on 4 vCPUs (Intel Xeon).", "Together these used 27 vCPU-minutes."]}}